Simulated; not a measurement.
{"formula": "RbNaS", "space_group": "P4/nmm", "property": "point defect", "of": {"defect": "P on S's site"}, "method": {"name": "HSE06 supercell at one k-point, with the atoms held where r²SCAN+rVV10 left them after a search in PBEsol, and corrected for its size", "program": "VASP 6.6.1, with our DFT code for the band gap and the permittivities, and pydefect 0.10.1 for the correction"}, "notes": ["Charges from +3 to −1 were calculated, in a supercell of 48 atoms whose images lie 12.0 Å apart. There, at one mean-value k-point, away from Γ, VASP relaxed 20 defect structures with PBEsol, and then, with r²SCAN+rVV10, the best at each charge that the defect held. A relaxation stops, often at its first step in the second functional, once it is predicted to gain under 4 meV more in the first or 8 meV in the second, and that gain is counted. One that runs out of steps may have up to 50 meV left. The size correction (after Kumagai and Oba) uses a static permittivity of 6.9 to 7.6 by axis.", "Each charge's spin was chosen at a k-point that splits degenerate levels, and in PBEsol unless another came close there, so a higher one may be the true one. Only the nearest neighbours are listed, so longer bonds may be left out.", "The remaining notes are on the crystal's structure and ground state.", "The gap in r²SCAN+rVV10 is typically 20 to 30% too narrow, by our tests."], "caution": "Some of these results are doubtful; see the notes after them.", "structure": {"origin_choice": 2, "cell": {"a": 4.664, "c": 7.508}, "sites": [["Rb", "2c", 0.25, 0.25, 0.3509], ["Na", "2a", 0.75, 0.25, 0], ["S", "2c", 0.25, 0.25, 0.7943]], "relaxed_in": "r²SCAN+rVV10", "starting_structure": "a measured one from the Crystallography Open Database"}, "values": {"host_band_gap_eV": 3.46, "stable_charges": [2, 1, 0, -1], "transition_levels": [{"charges": "+2/+1", "above_valence_band_eV": 0.32, "below_conduction_band_eV": 3.14}, {"charges": "+1/0", "above_valence_band_eV": 0.61, "below_conduction_band_eV": 2.85}, {"charges": "0/-1", "above_valence_band_eV": 2.02, "below_conduction_band_eV": 1.45}]}, "ground_state": {"method": "r²SCAN+rVV10", "program": "our DFT code", "energy_above_hull_meV_per_atom": 0, "magnetic_order": "none"}, "notes_on_the_results": {"notes": ["VASP then ran HSE06 on four of the defect's structures and on the perfect cell, with the atoms held. Those are the states that were stable in r²SCAN or might become so, and the hybrid hasn't tested any other charge. The valence-band top is the perfect cell's highest level, moved by r²SCAN's step from its k-point to the true top, and the gap of 3.5 eV is HSE06's by our DFT code.", "As the Fermi level rises through the gap, the defect's charge goes from +2 to +1, then 0, then −1. (+2/+1) lies 0.32 eV above the valence-band top and 3.14 eV below the conduction-band bottom. (+1/0) lies 0.61 eV above the valence-band top and 2.85 eV below the conduction-band bottom. (0/−1) lies 2.02 eV above the valence-band top and 1.45 eV below the conduction-band bottom.", "Counting from the valence-band top, the study from r²SCAN+rVV10's energies, in the same gap, has (+2/+1) at 0.04 eV; (+1/0) at 0.63 eV; (0/−1) at 2.03 eV.", "At a charge of −1, it has 4 Na at 2.81 Å and 5 Rb at 3.29 to 3.42 Å, where S had 4 Na at 2.80 Å and 5 Rb at 3.33 to 3.47 Å. At a charge of 0, with one unpaired electron and 73% of the atoms' spin on one P, it has 4 Na at 2.89 Å and 5 Rb at 3.40 to 3.51 Å, where S had 4 Na at 2.80 Å and 5 Rb at 3.33 to 3.47 Å. At a charge of +1, with two unpaired electrons and 76% of the atoms' spin on one P, it has 4 Na at 2.93 Å and 5 Rb at 3.51 to 3.64 Å, where S had 4 Na at 2.80 Å and 5 Rb at 3.33 to 3.47 Å. At a charge of +2, with one unpaired electron and 67% of the atoms' spin on one P, it has 1 S at 2.17 Å, 2 Na at 2.67 Å and 1 Rb at 3.38 Å, where S had 4 Na at 2.80 Å and 5 Rb at 3.33 to 3.47 Å (of which 4 Rb are now 4.02 to 4.53 Å away and 2 Na are now 3.07 Å away), and lies 1.1 Å off the site, and one S atom has moved 1.3 Å towards the defect's site.", "In the study in r²SCAN, the last hole at a charge of +2 is bound hardly more deeply, if at all, than one that traps itself in the perfect crystal, which gains 0.19 eV with its self-interaction avoided. So it may belong or pass to the host, and that charge may not be stable. HSE06 often makes so wide a gap too narrow, by a few tenths of an eV or, in the widest, by over 2 eV, so levels may lie further from one edge or both than is given, and one just inside the true gap may be missed.", "The remaining notes are on the crystal's structure and ground state.", "Learned potentials relaxed some other structures of this formula and put them higher, and DFT didn't calculate them, so one may still be lower."], "on_the_method": {"known_error": "Only two deep acceptors' levels were checked, which were 0.06 and 0.13 eV deeper than measured."}}, "run_times": {"this_property": ["Our DFT code, r²SCAN single point, 2 runs (6 atoms): 6 s (75 k-points) and 9 s (256 k-points) on 4 vCPUs (AMD EPYC).", "Our DFT code, r²SCAN single point with band energies, 3 runs (6 atoms, 75 k-points): from 4 s (bands at 5 k-points) to 10 s (bands at 63 k-points) on 4 vCPUs (AMD EPYC), summing to 22 s.", "Our DFT code, HSE06 single point (6 atoms, 32 k-points): 8 s on 16 vCPUs (Intel Xeon).", "Our DFT code, r²SCAN single point with band energies (6 atoms, 128 k-points, bands at 4 k-points): 5 s on 4 vCPUs (Intel Xeon).", "Our DFT code, r²SCAN DFPT Γ-point phonons, permittivity and Born charges with their ground state (6 atoms, 75 k-points, further k-points of its own for the field's response): 22 s on 4 vCPUs (Intel Xeon).", "pydefect, finite-size charge corrections, 24 runs: 2 to 3 s each on 4 vCPUs, summing to 54 s.", "Its runs, timed or not, include those on the perfect crystal, and the semilocal search for the defect's structures."]}}